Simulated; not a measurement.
{"formula": "CsCaZnF6", "space_group": "C2/m", "property": "relaxed structure and formation energy", "method": {"name": "r²SCAN", "program": "dft", "known_error": "On oxides and halides in our tests, it missed measured formation enthalpies by 0.07 eV per atom and volumes by 1% on average. Its competing phases and elements may have used any of our builds. Put on one zero, their energies agreed within 0.13 meV per atom in nine of ten, but about one magnetic run in fifty ended in another state."}, "notes": ["A learned potential took the relaxation's first steps, and DFT finished it. No distortion of lower symmetry was looked for, except any that an order of spins or orbitals brings, so the crystal may be unstable against one.", "The hull is built from a list of measured and predicted phases of these elements, in the same method. Most of those were relaxed by a learned potential and then loosely by DFT, which in a few left the potential's cell as it was.", "The states at the Fermi level are averaged over about 0.1 eV.", "A label such as Ca1 counts that element's sites, in the structure's order.", "The formation energy is relative to bcc Cs, fcc Ca, hcp Zn and F₂ molecules.", "Our list of phases has no other structure of this formula, so none was compared.", "Without a U, r²SCAN can turn an insulating oxide or halide with moments into a metal.", "r²SCAN can give a metal moments that are too large, or that the real one lacks, and can choose the wrong order."], "caution": "Some of these results are doubtful; see the notes after them.", "structure": {"cell": {"a": 12.312, "b": 7.637, "c": 7.737, "beta": 125.54}, "sites": [["Cs", "4i", 0.3955, 0, 0.6385], ["Ca", "2a", 0, 0, 0], ["Ca", "2c", 0, 0, 0.5], ["Zn", "4e", 0.25, 0.25, 0], ["F", "4i", 0.1029, 0, 0.3441], ["F", "4i", 0.2091, 0, 0.0079], ["F", "8j", 0.1085, 0.2811, 0.0265], ["F", "8j", 0.1243, 0.2404, 0.6966]], "relaxed_in": "r²SCAN", "before_relaxation": {"source": "a calculated one from the Alexandria database", "space_group": "Imma", "cell": {"a": 7.795, "b": 7.814, "c": 10.21}, "sites": [["Cs", "4e", 0, 0.25, 0.6433], ["Ca", "4c", 0.25, 0.25, 0.25], ["Zn", "4a", 0, 0, 0], ["F", "4e", 0, 0.25, 0.0424], ["F", "4e", 0, 0.25, 0.3524], ["F", "16j", 0.1776, 0.0099, 0.8651]]}}, "values": {"formation_energy_eV_per_atom": -2.961, "energy_above_hull_meV_per_atom": 41, "cohesive_energy_eV_per_atom": 4.02, "band_gap_eV": 0.0, "states_at_fermi_level_per_eV_per_atom": 0.23, "unenhanced_sommerfeld_coefficient_mJ_per_K2_per_mol_of_atoms": 0.53, "density_g_per_cm3": 3.95, "volume_Å3_per_atom": 16.44, "magnetic_order": "ferromagnetic", "kind_of_order_is_decided_in_this_method": false, "net_moment_μB_per_formula_unit": 1.0, "dimensions_of_bonding": 3, "is_polar": false, "nearest_neighbours_Å": {"Zn–F": 1.88, "Ca–F": 2.18, "Cs–F": 2.94}, "neighbours": {"Cs": "9 F at 2.94 to 3.26 Å [2 more F at 3.82 Å]", "Ca1": "8 F (2 at 2.18, 4 at 2.47 and 2 at 2.54 Å, the nearest two 180° apart) [CaF₈ hexagonal bipyramid]", "Ca2": "6 F (2 at 2.20 and 4 at 2.31 Å) [CaF₆ octahedron, angles 75 to 105°]", "Zn": "6 F (2 at 1.88, 2 at 1.92 and 2 at 1.98 Å) [ZnF₆ octahedron, angles 81 to 99°]", "F1": "2 Ca at 2.18 and 2.20 Å (124° apart) and 1 Cs at 2.94 Å", "F2": "2 Zn at 1.98 Å (148° apart) and 1 Ca at 2.54 Å", "F3 and F4": "1 Zn at 1.88 to 1.92 Å, 1 Ca at 2.31 to 2.47 Å and 2 Cs at 3.09 to 3.26 Å"}, "shortest_distances_of_other_pairs_Å": {"Ca–Zn": 3.62, "Zn–Zn": 3.82, "Ca–Ca": 3.87}, "lowest_mixture_of_other_formulas": [{"formula": "CsZn2F6", "space_group": "Fd-3m", "share_of_atoms": 0.4, "formation_energy_eV_per_atom": -2.483, "structure_is_by_analogy": true}, {"formula": "CaF2", "space_group": "Fm-3m", "share_of_atoms": 0.333, "formation_energy_eV_per_atom": -4.245, "structure_is_from": "the Materials Project"}, {"formula": "Cs2ZnF5", "space_group": "P4/mmm", "share_of_atoms": 0.178, "formation_energy_eV_per_atom": -2.551, "structure_is_from": "Alexandria"}, {"formula": "CsF3", "space_group": "R-3m", "share_of_atoms": 0.089, "formation_energy_eV_per_atom": -1.58, "structure_is_from": "our own calculations"}], "energy_above_that_mixture_meV_per_atom": 41}, "notes_on_the_results": {"notes": ["The crystal's relaxation began in space group Imma with 18 atoms in the primitive cell, and didn't keep that symmetry.", "Through its 8 F, Ca1 shares edges with 4 Zn, and corners with 2 Ca. Through its 6 F, Ca2 shares corners with 2 Ca (Ca–F–Ca 124°) and 4 Zn. Through its 6 F, Zn shares edges with 2 Ca, and corners with 2 Ca and 2 Zn (Zn–F–Zn 148°). That count leaves out Cs.", "The magnetic order is undecided, since the lowest states are too close to rank with confidence.", "Its Fermi level lies about 0.7 eV below a gap of about 6.1 eV, with 2 holes between them for every 18 atoms."]}, "run_times": {"relaxation_and_ground_state": ["The learned potential PET-MAD, first guess at the structure, which DFT may not use (18 atoms): 11 s on 4 vCPUs (Intel Xeon).", "r²SCAN single point, 4 runs (18 atoms): from 10 s (4×4×4 k-mesh, light settings) to 27 s (72 k-points, spin-polarised, light settings) on 4 vCPUs (Intel Xeon), summing to 84 s.", "r²SCAN single point, 16 runs (spin-polarised): from 15 s (36 atoms, 36 k-points, light settings) to 77 s (36 atoms, 192 k-points) on 16 vCPUs (Intel Xeon), summing to 8.8 min.", "r²SCAN relaxation, 9 runs (spin-polarised): from 38 s (18 atoms, 5×5×5 k-mesh, 6 steps) to 5.3 min (72 atoms, 96 k-points, 2 steps) on 16 vCPUs (Intel Xeon), summing to 26 min.", "r²SCAN single point with band energies, 2 runs (18 atoms, 300 k-points, spin-polarised): 38 s (bands at 6 k-points) and 70 s (bands at 239 k-points) on 16 vCPUs (Intel Xeon).", "Together these used 10 vCPU-hours."]}}